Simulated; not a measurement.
{"formula": "YScBr6", "space_group": "C2", "property": "band gap", "method": {"name": "HSE06, without phonons or spin–orbit coupling, but for the values that name the coupling", "program": "dft"}, "notes": ["The change that spin–orbit coupling makes to the gap is from HSE06 made self-consistent with it.", "Coordinates of k are in the reciprocal axes of the conventional cell."], "values": {"band_gap_eV": 4.31, "gap_type": "indirect, but nearly direct", "valence_top_at": "Γ", "conduction_bottom_at": "zone-boundary point k = (0, 1, 0)", "least_direct_gap_eV": 4.32, "least_direct_gap_at": "zone-boundary point k = (0, 1, 0)", "band_gap_with_spin_orbit_eV": 4.16, "gap_type_with_spin_orbit": "indirect", "least_direct_gap_with_spin_orbit_eV": 4.27}, "structure": {"cell": {"a": 6.873, "b": 11.89, "c": 6.714, "beta": 109.85}, "sites": [["Y", "2a", 0, 0, 0], ["Sc", "2a", 0, 0.3327, 0], ["Br", "4c", 0.23, 0.1739, 0.249], ["Br", "4c", 0.2343, 0.3363, 0.7577], ["Br", "4c", 0.2439, 0.488, 0.2451]], "relaxed_in": "r²SCAN+rVV10", "starting_structure": "a guess, made by putting other elements into another crystal's structure, and relaxing or resizing it with learned potentials"}, "ground_state": {"method": "r²SCAN+rVV10", "program": "dft", "energy_above_hull_meV_per_atom": 4, "band_gap_eV": 3.42, "magnetic_order": "none"}, "notes_on_the_results": {"on_the_method": {"known_error": "In our tests on ten ionic halides to which it gave 4 to 6 eV, HSE06 was 1.1 to 2.6 eV narrower than the measured band gap."}}, "run_times": {"this_property": ["HSE06 single point with band energies (8 atoms, 3×3×3 k-mesh, bands at 6 k-points): 14 s on 16 vCPUs (AMD EPYC).", "r²SCAN+SOC single point with band energies (8 atoms, 3×3×3 k-mesh, with a search for the band edges over many further k-points): 9 s on 16 vCPUs (Intel Xeon).", "HSE06+SOC single point with band energies (8 atoms, 3×3×3 k-mesh, bands at 1 k-point): 44 s on 16 vCPUs (AMD EPYC).", "r²SCAN single point, 2 runs (8 atoms): 12 s (36 k-points) and 29 s (180 k-points) on 4 vCPUs (Intel Xeon).", "r²SCAN single point with band energies, 2 runs (8 atoms, 36 k-points): 8 s (bands at 11 k-points) and 12 s (bands at 68 k-points) on 4 vCPUs (Intel Xeon).", "Together these used 22 vCPU-minutes."]}}